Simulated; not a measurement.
{"formula": "CuIn", "space_group": "P6/mmm", "property": "surface energy and work function", "of": {"face": "(0 0 0 1)", "terminations": ["2 In, with Cu3In at 2.25 Å beneath it as cut", "Cu3In, with 2 In at 2.25 Å beneath it as cut"]}, "method": {"name": "r²SCAN on a slab", "program": "dft", "known_error": "In our r²SCAN tests, work functions were 0.2 eV too low on average and up to 0.7 (37 faces of 16 crystals), and five elements' mean surface energies within 21% of measurement; compounds' are untested."}, "notes": ["The surface stress is rough: in our test on one face of a metal, it went from 0.8 to 1.9 N/m with the mesh and the thickness.", "The cut breaks 24.5 Cu–In (2.72 Å) bonds per nm², for the two new faces together.", "The slab's two sides differ, so its energy and stress are their means, and any pair of numbers is in the order of the terminations.", "The slab is bare and stoichiometric. A learned potential (PET-OMat) chose its cut and starting positions, from which r²SCAN relaxed it, with its middle held. A reconstruction may have been missed, and no other thickness was tried."], "caution": "The crystal's structure or ground state is in some doubt; see the notes after the results.", "values": {"mean_surface_energy_J_per_m2": 0.78, "work_function_eV": [4.34, 4.36], "mean_tensile_surface_stress_averaged_over_directions_N_per_m": 2.4, "outer_atoms_move_out_from_slab_middle_A": [{"In": 0.11}, {"Cu": -0.01, "In": 0.36}]}, "structure": {"cell": {"a": 5.317, "c": 4.5}, "sites": [["Cu", "3f", 0.5, 0, 0], ["In", "1a", 0, 0, 0], ["In", "2d", "1/3", "2/3", 0.5]], "relaxed_in": "r²SCAN", "starting_structure": "a calculated one from the Alexandria database", "slab": {"atoms": 18, "thickness_A": 13.5, "surface_cell": {"a": 5.32, "b": 5.32, "gamma": 120.0}}}, "ground_state": {"method": "r²SCAN", "program": "dft", "energy_above_hull_meV_per_atom": 0, "magnetic_order": "none"}, "notes_on_the_results": {"notes": ["Another cut of this face gives 0.87 J/m².", "The remaining notes are on the crystal's structure and ground state.", "Learned potentials relaxed some other structures of this formula and put them higher, and DFT didn't calculate them, so one may still be lower."]}, "run_times": {"this_property": ["The learned potential PET-OMat, first guess at the structure, which DFT may not use (6 atoms): 9 s on 4 vCPUs (AMD EPYC).", "The learned potential PET-OMat, screening and relaxations of candidate slabs, 3 runs (at most 112 atoms): from 48 s (1 face) to 3.0 min (12 faces) on 16 vCPUs (AMD EPYC), summing to 4.7 min.", "r²SCAN relaxation in a fixed cell, 6 runs (cell with vacuum): from 11 s (18 atoms, 49 k-points, 5 steps) to 84 s (30 atoms, 49 k-points, 5 steps) on 16 vCPUs (Intel Xeon), summing to 5.0 min.", "r²SCAN single point, 4 runs: from 17 s (6 atoms, 1,815 k-points) to 71 s (6 atoms, 2,541 k-points) on 4 vCPUs (Intel Xeon), summing to 3.5 min.", "r²SCAN single point, 8 runs: from 27 s (12 atoms, 990 k-points) to 1.7 min (60 atoms, 55 k-points, cell with vacuum) on 16 vCPUs (Intel Xeon), summing to 8.6 min.", "Together these used 5.1 vCPU-hours.", "These runs were for 6 cuts of its faces together."]}}